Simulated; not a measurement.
{"formula": "HfZrCo", "space_group": "Fmmm", "property": "altermagnetism and spin splitting", "method": {"name": "r²SCAN", "program": "dft", "known_error": "Its classing of a given order agreed with a second analysis for all 137 antiferromagnets in our tests, so it is as sure as the calculated order and structure."}, "notes": ["The values leave out spin–orbit coupling.", "The remaining notes are on the crystal's structure and ground state.", "r²SCAN puts the magnetic metals Cr, Fe and Co too low in energy beside many of their compounds, so one that has been made can seem unstable, most of all where that element is among its competing phases.", "r²SCAN can give a metal moments that are too large, or that the real one lacks, and can choose the wrong order."], "values": {"is_altermagnet": false, "largest_spin_moment_within_a_sphere_μB": 0.8}, "structure": {"cell": {"a": 5.561, "b": 8.815, "c": 8.943}, "sites": [["Hf", "8i", 0, 0, 0.1758], ["Zr", "8h", 0, 0.3249, 0], ["Co", "8f", 0.25, 0.25, 0.25]], "relaxed_in": "r²SCAN", "starting_structure": "a calculated one from the Open Quantum Materials Database"}, "ground_state": {"method": "r²SCAN", "program": "dft", "energy_above_hull_meV_per_atom": 87, "magnetic_order": "antiferromagnetic"}, "notes_on_the_results": {"notes": ["In the calculated order, spins are opposed in all of the Co–Co pairs at 2.78 Å. The real crystal's pattern can be another.", "It isn't an altermagnet, since a translation takes one spin's atoms to the other's, which makes the two spins' bands the same at every k-point. None of the orders that were searched is one."]}}